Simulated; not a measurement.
{"formula": "TaMnFeGe", "space_group": "F-43m", "property": "infrared spectrum", "method": {"name": "r²SCAN, from the harmonic vibrations at Γ and the Born charges", "program": "dft", "known_error": "In our tests of r²SCAN on 200 measured infrared and Raman lines of 41 crystals, half of the frequencies were within 1.6% and nine in ten within 7%, soft ones worst, but no intensity was compared with a measurement."}, "notes": ["By symmetry, the optical modes are 3T2, seen in both Raman and infrared spectra.", "Only a few kinds of bond are examined in naming a mode's motion, so it may also stretch others.", "The lines are at their harmonic, transverse frequencies. Stability away from Γ wasn't calculated. Intensities are areas, averaged over directions and for a mole of the formula as it's written. A relative one has the largest as 100. Only the main shares of the kinetic energy are given.", "The values leave out spin–orbit coupling.", "The remaining notes are on the crystal's structure and ground state.", "r²SCAN puts the magnetic metals Cr, Fe and Co too low in energy beside many of their compounds, so one that has been made can seem unstable, most of all where that element is among its competing phases.", "In an intermetallic compound, boride, carbide or silicide of a transition metal, the gap in r²SCAN can be too wide as well as too narrow."], "values": {"infrared_active_lines": 3, "strongest_line_cm-1": 235, "its_intensity_km_per_mol": 4831, "total_intensity_km_per_mol": 5417, "highest_polar_longitudinal_frequency_cm-1": 348, "lines": [{"frequency_cm-1": 193, "symmetry": "T2", "relative_intensity": 10, "raman_active": true, "kinetic_energy": "Ta 46%, Ge 43%"}, {"frequency_cm-1": 235, "symmetry": "T2", "relative_intensity": 100, "raman_active": true, "kinetic_energy": "Ge 37%, Fe 36%, Mn 23%", "motion": "stretches Fe–Ge and Mn–Ge"}, {"frequency_cm-1": 314, "symmetry": "T2", "relative_intensity": 2, "raman_active": true, "kinetic_energy": "Mn 57%, Fe 43%"}]}, "structure": {"cell": {"a": 5.872}, "sites": [["Ta", "4a", 0, 0, 0], ["Mn", "4c", 0.25, 0.25, 0.25], ["Fe", "4d", 0.75, 0.75, 0.75], ["Ge", "4b", 0.5, 0.5, 0.5]], "relaxed_in": "r²SCAN", "starting_structure": "a calculated one from the Open Quantum Materials Database"}, "ground_state": {"method": "r²SCAN", "program": "dft", "energy_above_hull_meV_per_atom": 171, "magnetic_order": "none"}, "notes_on_the_results": {"notes": ["The Born charges, as means over directions and each element's atoms, are 7.37 for Ta, −6.32 for Mn, −5.53 for Fe and 4.49 for Ge. A flat surface's strongest phonon polariton, at which the permittivity is −1, lies at 345 cm⁻¹."]}, "run_times": {"this_property": ["r²SCAN DFPT Γ-point phonons, permittivity and Born charges with their ground state (4 atoms, 9×9×9 k-mesh, further k-points of its own for the field's response): 66 s on 4 vCPUs (Intel Xeon)."]}}